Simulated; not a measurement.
{"formula": "SrCu2Ge2", "space_group": "I4/mmm", "property": "shifts of the vibrations at Γ with pressure", "method": {"name": "harmonic modes at Γ, from force constants by perturbation theory in r²SCAN, in cells with 2% less and more volume, with the shape and atoms relaxed", "program": "The DFT code, with our own scripts for the modes and their slopes", "known_error": "In our only test on a metal, Sb, the slope was nearly twice the measured one, while in 14 insulators without moments, half of 62 measured slopes, all under 10 cm⁻¹ per GPa, were met within 0.4."}, "notes": ["A Grüneisen parameter is −d ln ν/d ln V, and a slope is that times the frequency over the bulk modulus, both at zero pressure and 0 K.", "In our tests, two codes' Grüneisen parameters differed by up to 0.15 for lines above 170 cm⁻¹, and mostly by up to 0.4 for those from 90 to 150, and none under 90 was compared. For a line near 90 cm⁻¹ that pressure softens fast, they were −5.9 and −4.4.", "In our tests on 20 non-magnetic metals in r²SCAN, 1.5 times the k-points along each axis changed the highest line's Grüneisen parameter by 3% or less in 18, and by 10 and 14% in the other two.", "The k-points can move a metal's low modes far: in our tests a denser mesh raised one by half in one metal, and made a large imaginary one real in another."], "caution": "Some of these results are doubtful; see the notes after them.", "values": {"highest_mode_slope_cm-1_per_GPa": 4.4, "highest_mode_gruneisen_parameter": 1.75, "least_gruneisen_parameter_of_modes_from_50_cm-1": 1.65, "modes": [{"frequency_cm-1": 56, "symmetry": "Eg", "allowed_in": "Raman", "gruneisen_parameter": 2.3, "slope_cm-1_per_GPa": 1.6, "kinetic_energy_and_motion": "Cu 66%, Ge 34%"}, {"frequency_cm-1": 134, "symmetry": "B1g", "allowed_in": "Raman", "gruneisen_parameter": 1.9, "slope_cm-1_per_GPa": 3.2, "kinetic_energy_and_motion": "Cu 100%"}, {"frequency_cm-1": 135, "symmetry": "A2u", "allowed_in": "infrared", "gruneisen_parameter": 1.7, "slope_cm-1_per_GPa": 2.9, "kinetic_energy_and_motion": "Sr 72%, Ge 24%"}, {"frequency_cm-1": 140, "symmetry": "Eu", "allowed_in": "infrared", "gruneisen_parameter": 1.9, "slope_cm-1_per_GPa": 3.3, "kinetic_energy_and_motion": "Sr 69%, Cu 28%"}, {"frequency_cm-1": 188, "symmetry": "A2u", "allowed_in": "infrared", "gruneisen_parameter": 1.65, "slope_cm-1_per_GPa": 3.9, "kinetic_energy_and_motion": "Cu 62%, Ge 35%; stretches Cu–Ge"}, {"frequency_cm-1": 191, "symmetry": "A1g", "allowed_in": "Raman", "gruneisen_parameter": 2.52, "slope_cm-1_per_GPa": 6.0, "kinetic_energy_and_motion": "Ge 100%; stretches Ge–Ge"}, {"frequency_cm-1": 196, "symmetry": "Eu", "allowed_in": "infrared", "gruneisen_parameter": 1.77, "slope_cm-1_per_GPa": 4.3, "kinetic_energy_and_motion": "Ge 57%, Cu 36%; stretches Cu–Ge"}, {"frequency_cm-1": 204, "symmetry": "Eg", "allowed_in": "Raman", "gruneisen_parameter": 1.75, "slope_cm-1_per_GPa": 4.4, "kinetic_energy_and_motion": "Ge 66%, Cu 34%; stretches Cu–Ge"}], "bulk_modulus_GPa": 80, "percent_change_of_axes_for_1_percent_of_volume": {"a": 0.33, "c": 0.34}}, "structure": {"cell": {"a": 4.25, "c": 10.199}, "sites": [["Sr", "2a", 0, 0, 0], ["Cu", "4d", 0, 0.5, 0.25], ["Ge", "4e", 0, 0, 0.3728]], "relaxed_in": "r²SCAN", "starting_structure": "a calculated one from the Materials Project"}, "ground_state": {"method": "r²SCAN", "program": "dft", "energy_above_hull_meV_per_atom": 0, "magnetic_order": "none"}, "notes_on_the_results": {"notes": ["If it's really a metal, free electrons largely hide the infrared lines.", "A separate calculation of its harmonic spectrum, by frozen waves, found no imaginary mode at its own wavevectors."]}, "run_times": {"this_property": ["r²SCAN relaxation in a fixed cell, 5 runs (5 atoms, 972 k-points): from 11 s to 16 s (both of those: 3 steps) on 4 vCPUs (AMD EPYC), summing to 62 s.", "r²SCAN DFPT Γ-point phonons with their ground state, 3 runs (5 atoms, 972 k-points): 1.9 to 2.1 min each on 16 vCPUs (AMD EPYC), summing to 6.0 min.", "Together these used 1.7 vCPU-hours."]}}